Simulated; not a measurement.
{"property": "how strain changes a hop's barrier", "host": "fluorite-type CaF2", "formula": "CaF2", "defect": "an interstitial Na", "symbol": "Na_i", "method": "Plane-wave PAW DFT, in a supercell of 120 sites with one k-point away from Γ, Gaussian smearing of 0.01 eV and no symmetry, at 0 K and without vibrations, dispersion or spin–orbit coupling. The starts are the lowest form and the highest saddle of the lowest path for long-range travel that a search with elastic bands had found in r²SCAN, without strain and with an older build. r²SCAN relaxed the atoms to 0.005 eV/Å without strain, and to 0.01 at each strain of the series. The saddle, to twice those forces, came from a minimum-mode search that tested its curvature and order once but not its ends, and was mostly followed by relaxations across that mode and our own Newton steps along it. HSE06 and PBEsol each moved the atoms again, without strain. Each method has its own lattice and elastic constants, and its cutoff's middle is 570 eV in r²SCAN, 510 eV in HSE06 and 510 eV in PBEsol. Each relaxed cell was searched for lower electronic states. A strained one starts from the unstrained structure and magnetic order, so another form may come lower under strain. Dipoles come from the stress less the perfect supercell's, averaged over the defect's own symmetry. Charged formation energies have Kumagai and Oba's correction, with r²SCAN's static permittivity and its slope in the strain. Their dipoles take the band edge's own slope, in place of the program's estimated offset. A barrier is a plain difference of energies.", "known_error": "This kind missed its check against measurements. The main methods missed five measured migration volumes, all small, by 93% of their mean size on average. Only one was in a host with a gap, germanium, where r²SCAN has the right sign but over twice the size. No saddle's anisotropy was checked. A migration volume can depend on the supercell's size, mostly in oxides and Ge. In r²SCAN a larger supercell changed 13 of 77 migration volumes by over 10% and 0.5 Å³, with a median of 19% among those. Ten of them were among the 32 in oxides, and two among the five in Ge.", "definitions": "Strain and stress are positive in tension. The conventional cell's a lies along x and its b in the plane of x and y, and tensors are listed as xx, yy, zz, yz, xz and xy. The elastic dipole is minus the formation energy's slope in the strain, with the atoms' chemical potentials fixed. The relaxation volume is that energy's slope in the pressure, where 1 Å³ is 6.24 meV/GPa. It's the crystal's change of volume at a fixed number of sites. An atom's listed neighbours are only its nearest, and may leave out bonds that are over about a tenth longer. A charged defect's values depend on where its electrons go, and have the Fermi level tied to the valence band's top unless they name the conduction band. Where a strain splits either edge, dipoles and slopes take its mean. The barrier is the saddle's energy over the lowest form's, which needn't lie beside it, and leaves out the defect's formation. The migration dipole is the saddle's less the mean over the lowest form's orientations, and a positive migration volume means that pressure raises the barrier. Under biaxial strain the crystal is a film on the named plane with a free face, and under uniaxial stress a bar along the named direction with free sides, both by linear elasticity. Slopes are for the printed orientation under each equivalent plane or direction. The series takes at each sign the one that lowers the energy most, as if the defect could turn, and does so for the form and the saddle separately, so it gives the easiest copy of this hop, which needn't be enough for long-range travel. The barrier's slopes hold only while a strain splits the lowest form's orientations by less than kT.", "notes": ["This charge needn't be the stable one at a given Fermi level."], "host_crystal": {"space_group": "Fm-3m", "a_b_c_Å": {"r²SCAN": [5.438, 5.438, 5.438], "HSE06": [5.468, 5.468, 5.468], "PBEsol": [5.42, 5.42, 5.42]}, "volume_per_atom_Å3": {"r²SCAN": 13.4, "HSE06": 13.62, "PBEsol": 13.27}, "bulk_modulus_GPa": {"r²SCAN": 89, "HSE06": 83, "PBEsol": 86}, "elastic_constants_in_r²SCAN_GPa": {"C11": 172, "C12": 48, "C44": 35}, "band_gap_eV": {"r²SCAN": 8.03, "HSE06": 9.34, "PBEsol": 7.24}, "gap_under_pressure_meV_per_GPa": {"r²SCAN": 67.1, "HSE06": 76.0, "PBEsol": 67.5}}, "lowest_form": {"charge": 1, "net_spin_μB": 0, "structure_in_r²SCAN": {"point_group_within_0.1_Å": "m-3m", "in_words": "One Na lies between the sites, with 8 F at 2.30 Å and 6 Ca at 2.87 Å.", "nearest_atoms_Å": ["Na 0.00 0.00 0.00", "F -1.33 -1.33 -1.33", "F 1.33 1.33 1.33", "F 1.33 -1.32 1.33", "F -1.33 1.32 -1.33", "F -1.33 -1.33 1.32", "F 1.33 -1.33 -1.33", "F -1.33 1.33 1.33", "F 1.33 1.33 -1.32", "Ca 0.00 -2.87 0.00", "Ca 2.87 0.00 0.00", "Ca -2.87 0.00 0.00", "Ca 0.00 2.87 0.00", "Ca 0.00 0.00 -2.87", "Ca 0.00 0.00 2.87"]}, "Bader_charges_and_volumes_in_r²SCAN": "Na +0.88 e and 6.7 Å³; the perfect host's Ca +1.69 e and 11.3 Å³; the perfect host's F -0.85 e and 14.4 Å³", "elastic_dipole_eV": {"r²SCAN": [4.9, 4.9, 4.9, 0.0, 0.0, 0.0], "HSE06": [4.7, 4.7, 4.7, 0.0, 0.0, 0.0], "PBEsol": [5.1, 5.1, 5.1, 0.0, 0.0, 0.0]}, "relaxation_volume_Å3": {"r²SCAN": 8.8, "HSE06": 9.1, "PBEsol": 9.4}, "relaxation_volume_with_the_Fermi_level_at_the_conduction_band_Å3": {"r²SCAN": 19.5, "HSE06": 21.3, "PBEsol": 20.2}}, "saddle": {"charge": 1, "net_spin_μB": 0, "structure_in_r²SCAN": {"point_group_within_0.1_Å": "m", "in_words": "One Na has 4 F at 1.96 to 2.12 Å, 1 Ca at 2.40 Å and 2 Ca at 2.81 to 2.82 Å, and lies 0.59 Å from a site of F, which in the perfect crystal has 4 neighbours at a mean 2.35 Å. One F lies between the sites, with 1 Na at 1.96 Å and 3 Ca at 2.36 to 2.40 Å. The host's other largest moves are Ca by 0.63 Å, F by 0.40 Å, F by 0.37 Å and F by 0.31 Å.", "nearest_atoms_Å": ["F -0.59 -0.59 0.52", "Na 0.59 0.59 -0.52", "F 0.27 2.64 -0.33", "F 2.64 0.26 -0.33", "F 0.28 0.28 -2.60", "Ca -1.32 -1.32 -1.60", "Ca -1.35 1.55 1.28", "Ca 1.92 1.92 -2.00", "Ca 1.55 -1.35 1.28", "F 3.14 3.14 -3.21"]}, "Bader_charges_and_volumes_in_r²SCAN": "Na +0.86 e and 7.3 Å³; F -0.84 e and 12.5 Å³", "elastic_dipole_eV": {"r²SCAN": [10.4, 10.4, 9.9, -2.3, -2.3, 1.6], "HSE06": [10.6, 10.6, 10.2, -2.6, -2.6, 1.9], "PBEsol": [10.5, 10.5, 10.0, -2.3, -2.3, 1.6]}, "relaxation_volume_Å3": {"r²SCAN": 18.4, "HSE06": 20.0, "PBEsol": 19.1}, "relaxation_volume_with_the_Fermi_level_at_the_conduction_band_Å3": {"r²SCAN": 29.2, "HSE06": 32.2, "PBEsol": 29.9}}, "hop": {"largest_moves_between_its_ends": "Na by (0.0, 2.7, 2.7) Å", "barrier_eV": {"r²SCAN": 2.55, "HSE06": 2.42, "PBEsol": 2.4}, "migration_dipole_eV": {"r²SCAN": [5.5, 5.5, 5.0, -2.3, -2.3, 1.6], "HSE06": [5.8, 5.8, 5.4, -2.6, -2.6, 1.9], "PBEsol": [5.4, 5.4, 4.9, -2.3, -2.3, 1.6]}, "migration_volume_Å3": {"r²SCAN": 9.6, "HSE06": 10.9, "PBEsol": 9.7}, "slopes_of_the_barrier": {"meV_per_%_of_biaxial_strain": {"(0 0 1)": {"r²SCAN": -82, "HSE06": -88, "PBEsol": -80}, "(0 1 0), (1 0 0)": {"r²SCAN": -75, "HSE06": -82, "PBEsol": -73}}, "meV_per_%_of_strain_under_uniaxial_stress": {"[1 1 0]": {"r²SCAN": -46, "HSE06": -51, "PBEsol": -45}, "[1 -1 0]": {"r²SCAN": 2, "HSE06": 5, "PBEsol": 3}, "[1 0 -1], [0 1 -1]": {"r²SCAN": -54, "HSE06": -60, "PBEsol": -54}, "[0 1 1], [1 0 1]": {"r²SCAN": 14, "HSE06": 18, "PBEsol": 16}}}, "classical_rates_with_an_assumed_prefactor_of_1e13_per_s": {"at_400_°C": {"log10_of_hops_per_s": {"r²SCAN": -6.1, "HSE06": -5.1, "PBEsol": -5.0}, "factor_at_1_GPa_of_pressure": {"r²SCAN": 0.36, "HSE06": 0.31, "PBEsol": 0.35}, "range_of_the_methods_in_decades": 1.1}}}, "agreement_of_the_methods": "Each of the defect's volumes and slopes has 3 methods. Of the 10 that aren't close to zero, they agree on every sign, and their range is a median 10% of the largest size.", "series_in_r²SCAN": {"hydrostatic_pressure": {"volume_change_%": [-1.5, 0.0, 1.5], "pressure_GPa": [1.39, 0.0, -1.29], "lowest_form": {"mean_distance_from_Na_to_its_8_nearest_F_Å": [2.287, 2.297, 2.306]}, "saddle": {"mean_distance_from_Na_to_its_4_nearest_F_Å": [2.058, 2.062, 2.065]}, "barrier_eV": [2.63, 2.551, 2.469]}, "biaxial_strain_on_(0 0 1)_unless_another_is_named": {"strain_%": [-2.0, -1.0, 0.0, 1.0, 2.0], "stress_GPa": [-4.1, -1.99, 0.0, 1.87, 3.64], "volume_change_per_unit_strain": 1.44, "lowest_form": {"mean_distance_from_Na_to_its_8_nearest_F_Å": [2.277, 2.287, 2.297, 2.306, 2.315]}, "saddle": {"plane": ["(0 1 0)", "(0 1 0)", null, "(0 0 1)", "(0 0 1)"], "mean_distance_from_Na_to_its_4_nearest_F_Å": [2.076, 2.063, 2.062, 2.066, 2.073]}, "barrier_eV": [2.652, 2.615, 2.551, 2.465, 2.363]}, "uniaxial_stress_along_[1 1 0]_unless_another_is_named": {"strain_%": [-1.0, 0.0, 1.0], "stress_GPa": [-1.04, 0.0, 1.02], "volume_change_per_unit_strain": 0.38, "lowest_form": {"mean_distance_from_Na_to_its_8_nearest_F_Å": [2.294, 2.297, 2.299]}, "saddle": {"direction": ["[0 1 1]", null, "[1 0 -1]"], "mean_distance_from_Na_to_its_4_nearest_F_Å": [2.06, 2.062, 2.061]}, "barrier_eV": [2.53, 2.551, 2.493]}}, "run_times": ["r²SCAN relaxation and search for lower states of the perfect supercell, in the DFT code (120 atoms): 142 s on 8 vCPUs (AMD EPYC).", "r²SCAN relaxation and search for lower states, in the DFT code (121 atoms): 383 s on 8 vCPUs (Intel Xeon).", "r²SCAN relaxations and searches for lower states under strain of the perfect supercell, in the DFT code, 6 runs (120 atoms): 178 to 493 s each on 8 vCPUs (AMD EPYC, Intel Xeon).", "r²SCAN relaxations and searches for lower states under strain, in the DFT code (121 atoms): 985 s on 8 vCPUs (Intel Xeon).", "r²SCAN saddle search and search for lower states, in the DFT code (121 atoms): 1,336 s on 8 vCPUs (Intel Xeon).", "r²SCAN saddle searches and searches for lower states under strain, in the DFT code (121 atoms): 4,625 s on 8 vCPUs (Intel Xeon).", "HSE06 relaxation and search for lower states of the perfect supercell, in the DFT code (120 atoms): 22 s on one H200.", "HSE06 relaxation and search for lower states, in the DFT code (121 atoms): 23 s on one H100.", "HSE06 saddle search and search for lower states, in the DFT code (121 atoms): 25 s on one H100.", "PBEsol relaxation and search for lower states of the perfect supercell, in the DFT code (120 atoms): 75 s on 8 vCPUs (AMD EPYC).", "PBEsol relaxation and search for lower states, in the DFT code (121 atoms): 193 s on 8 vCPUs (Intel Xeon).", "PBEsol saddle search and search for lower states, in the DFT code (121 atoms): 97 s on 8 vCPUs (AMD EPYC 9755)."]}